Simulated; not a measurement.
{"material": "amorphous Er₀.₅Si₀.₅O₁.₂₇N₀.₃₂ on monolayer MoS₂", "family": "amorphous insulators on monolayer channels", "design": {"channel": "MoS2", "host": "Er", "guest": "Si", "share": 0.5, "nitrogen": 0.2}, "what": "one periodic stack of amorphous Er₀.₅Si₀.₅O₁.₂₇N₀.₃₂ and monolayer MoS₂, with two interfaces", "formula": "Er23Mo12H8N15O62S24Si23", "method": "A stack is periodic, with one perfect trigonal prismatic sheet of 12 formula units between the two faces of a film of the insulator. The film was melted and quenched alone by the learned potential PET-MAD, with every mass set to 25 u, and four hydrogens on each face, which extra anions balance (two H₂O in an oxide). Restraints kept it within 21 Å, the anions apart, and each hydrogen on an anion near its face. That potential, with D3's dispersion, laid the sheet on the film and set the stack's height. Then r²SCAN+rVV10 relaxed its atoms for up to about eight steps at Γ, and r²SCAN at one other k-point lined up the sheet and the film's middle by the potentials at their atoms. The insulator's edges are medians over 6 cells of the glass alone, which PET-MAD quenched and r²SCAN relaxed. They are from PBE0 with 1/ε∞ of exact exchange, in one snapshot of PET-MAD's zero-point and 300 K vibrations. The sheet is cut from the 2H crystal, as r²SCAN+rVV10 relaxes that. Its edges are the free sheet's in HSE06, each moved as spin–orbit coupling moves r²SCAN's. The code is our DFT code, but for the crystal, the spin–orbit shifts and the glass's ε∞, which are VASP's.", "check_against_measurements": {"summary": "This method failed its check, against 20 barriers for holes by photoemission on MoS₂ and WS₂ of one or more layers. A change of insulator was 1.31 eV off (root mean square), where 0.5 was allowed and predicting no change gives 1.28. The values were 1.0 eV off, and the worst, one each of TiO₂ and ZnO, 2.5 eV. Three changes of channel on silica were 0.95 eV off, against 0.57. Six conduction edges by internal photoemission were from 0.4 eV too low to 1.4 eV too high. These figures are from before hydrogen was tethered to the anions in the melt. The channel's gap, which the barrier for electrons subtracts, is unchecked, as are the density, the permittivity and the bonds.", "properties": {}}, "known_limit": "Where our DFT code holds a lanthanide's 4f shell in the core, it uses pslibrary's PAW files with an added f projector. That projector was set by agreement with VASP, so a repeat in VASP isn't wholly independent.", "caveats": ["The barriers rest on the dipoles of the film's faces, which the potential and the assumed amount of hydrogen set, and the standard errors leave that out. The potential feels no long-range field, and nothing keeps a film unpolarised. So a stack's barriers are for the film's middle, between faces whose own can differ by 2 eV. An insulator that is grown on a sheet may meet it quite differently, and its screening of the sheet's gap isn't included.", "A stack has a gap if r²SCAN gives it over 0.3 eV at its one k-point. The others are averaged in, and the mean is unsound if they are the majority.", "The learned potential treated Er as Y. DFT has Er with its 4f shell in the core, so the edges leave out any 4f levels.", "By our own rule, a cell is partly crystallised if its cations' strongest Bragg peak is over half a perfect crystal's. Glassy ones have 0.15 to 0.4 of it, and some lie between.", "The hybrid's gaps of these glasses can miss those of real films by about 2 eV either way. Silica's is 9.9 eV against a measured 8.9 (Afanas'ev and Stesmans, 2000).", "The quick quench leaves defects in some films, such as molecules of water, or silicon with under four anions."], "against_photoemission": "This very pair wasn't compared. In the check's SiO₂ on monolayer MoS₂, the insulator's conduction edge over the channel's valence edge is 1.41 eV above one group's measured value. In the check's SiO₂ on multilayer MoS₂, the insulator's conduction edge over the channel's valence edge is 0.97 eV above one group's measured value. Nitrogen moves the valence edge, and this design may miss by another amount.", "this_stack": {"electron_barrier_ev": 3.053, "hole_barrier_ev": 0.525, "r2scan_gap_at_one_k_point_ev": 1.378}, "mean_of_all_stacks": {"electron_barrier_ev": 2.751, "hole_barrier_ev": 0.829, "percent_with_a_gap": 93.75}, "partly_crystallised": false, "strongest_bragg_peak_of_the_cations": 0.151, "closest_pair_across_without_hydrogen": {"atoms": "S–O", "angstrom": 3.09}, "hydrogens_on_no_anion": 0, "oxygens_with_two_or_more_hydrogens": 0, "silicons_with_under_four_anions": 0, "quench_ps": 14.4, "structure_from_learned_potential": {"lattice_angstrom": [[11.0, 0.0, 0.0], [-5.5, 9.526, 0.0], [0.0, 0.0, 25.894]], "sites_fractional": [["Mo", 0.1599, 0.6633, 0.0544], ["S", 0.8251, 0.3295, 0.9941], ["S", 0.8273, 0.3301, 0.114], ["Mo", 0.3267, 0.9974, 0.0547], ["S", 0.9937, 0.6635, 0.995], ["S", 0.9932, 0.663, 0.1146], ["Mo", 0.1613, 0.1633, 0.054], ["S", 0.8271, 0.8313, 0.9953], ["S", 0.8276, 0.831, 0.1151], ["Mo", 0.3271, 0.4964, 0.054], ["S", 0.9936, 0.1623, 0.994], ["S", 0.9957, 0.1654, 0.1128], ["Mo", 0.4943, 0.8311, 0.0549], ["S", 0.1606, 0.4973, 0.9937], ["S", 0.1589, 0.4952, 0.1131], ["Mo", 0.4939, 0.3305, 0.0547], ["S", 0.1604, 0.9961, 0.9945], ["S", 0.1604, 0.9975, 0.1147], ["Mo", 0.6615, 0.6643, 0.0547], ["S", 0.3281, 0.3303, 0.994], ["S", 0.3268, 0.3306, 0.1144], ["Mo", 0.8272, 0.9968, 0.0548], ["S", 0.4949, 0.665, 0.9946], ["S", 0.4938, 0.6635, 0.1142], ["Mo", 0.6601, 0.1636, 0.0548], ["S", 0.3277, 0.8312, 0.9946], ["S", 0.3265, 0.8304, 0.1146], ["Mo", 0.8266, 0.4965, 0.0545], ["S", 0.4939, 0.1638, 0.9948], ["S", 0.4934, 0.1642, 0.1148], ["Mo", 0.9936, 0.8305, 0.0549], ["S", 0.6603, 0.4971, 0.9948], ["S", 0.6607, 0.4975, 0.1147], ["Mo", 0.9927, 0.3298, 0.0532], ["S", 0.6607, 0.9976, 0.995], ["S", 0.6612, 0.9979, 0.1154], ["Er", 0.7564, 0.7146, 0.2815], ["Si", 0.0216, 0.8509, 0.7581], ["O", 0.6527, 0.621, 0.4603], ["Si", 0.1069, 0.7279, 0.3761], ["O", 0.5592, 0.2937, 0.3146], ["Si", 0.1632, 0.601, 0.235], ["N", 0.3771, 0.0097, 0.6116], ["O", 0.5386, 0.5159, 0.2807], ["Si", 0.3726, 0.6321, 0.8242], ["Er", 0.0723, 0.5532, 0.5722], ["O", 0.9734, 0.0635, 0.5703], ["Er", 0.7501, 0.3408, 0.6621], ["O", 0.3261, 0.146, 0.4155], ["O", 0.2301, 0.4792, 0.8238], ["N", 0.0619, 0.3267, 0.3207], ["Er", 0.7221, 0.2703, 0.3557], ["Si", 0.7752, 0.7255, 0.6872], ["Si", 0.0968, 0.3809, 0.7856], ["O", 0.2456, 0.7706, 0.5519], ["O", 0.5099, 0.629, 0.8406], ["Si", 0.29, 0.938, 0.5558], ["Er", 0.8599, 0.1362, 0.465], ["Si", 0.5529, 0.4925, 0.686], ["Si", 0.6144, 0.0886, 0.7361], ["O", 0.6556, 0.3452, 0.5868], ["O", 0.5114, 0.462, 0.3778], ["O", 0.4952, 0.3548, 0.5093], ["Si", 0.0034, 0.6416, 0.6931], ["O", 0.5002, 0.025, 0.2754], ["O", 0.3341, 0.7417, 0.8584], ["Er", 0.0651, 0.0959, 0.3002], ["O", 0.0483, 0.3785, 0.5083], ["O", 0.7939, 0.2268, 0.2841], ["O", 0.9466, 0.1751, 0.6773], ["O", 0.7212, 0.2266, 0.5029], ["O", 0.1504, 0.4354, 0.7264], ["O", 0.8741, 0.2801, 0.4114], ["Si", 0.6689, 0.5475, 0.4063], ["O", 0.3967, 0.4678, 0.6771], ["O", 0.2027, 0.609, 0.2973], ["Er", 0.6917, 0.5574, 0.552], ["O", 0.081, 0.563, 0.3817], ["O", 0.8934, 0.4977, 0.7257], ["O", 0.3827, 0.7131, 0.7701], ["O", 0.7171, 0.2597, 0.7513], ["O", 0.5398, 0.3377, 0.6866], ["O", 0.5988, 0.9719, 0.5746], ["N", 0.7206, 0.4308, 0.4134], ["O", 0.677, 0.0059, 0.7656], ["Er", 0.1411, 0.9874, 0.4543], ["Si", 0.9593, 0.292, 0.2667], ["Er", 0.2716, 0.3208, 0.3995], ["Er", 0.2754, 0.8386, 0.7818], ["O", 0.0594, 0.7638, 0.7997], ["Si", 0.8311, 0.4107, 0.7806], ["O", 0.9648, 0.4048, 0.8038], ["O", 0.013, 0.9585, 0.3847], ["O", 0.532, 0.8181, 0.3261], ["O", 0.3083, 0.4329, 0.4819], ["Er", 0.4579, 0.7337, 0.5607], ["O", 0.4733, 0.5364, 0.5648], ["O", 0.0444, 0.2178, 0.7897], ["N", 0.0106, 0.443, 0.2301], ["Er", 0.3663, 0.0737, 0.3324], ["N", 0.8265, 0.926, 0.3178], ["O", 0.1767, 0.9821, 0.7427], ["Si", 0.1328, 0.1009, 0.5801], ["Er", 0.9226, 0.4807, 0.4497], ["Si", 0.0757, 0.806, 0.265], ["N", 0.8766, 0.7293, 0.8826], ["N", 0.9459, 0.1437, 0.2385], ["N", 0.6262, 0.0941, 0.6693], ["Er", 0.8055, 0.0433, 0.619], ["Er", 0.1594, 0.3226, 0.655], ["Si", 0.6574, 0.7732, 0.4742], ["O", 0.4495, 0.0372, 0.7487], ["N", 0.8688, 0.5081, 0.5293], ["O", 0.1756, 0.9705, 0.2798], ["N", 0.3029, 0.2556, 0.3197], ["Si", 0.5097, 0.9774, 0.6255], ["Er", 0.4718, 0.8532, 0.3981], ["O", 0.1686, 0.7119, 0.7083], ["O", 0.6937, 0.783, 0.5355], ["Si", 0.3854, 0.3972, 0.5312], ["O", 0.0413, 0.7381, 0.4306], ["O", 0.6239, 0.7785, 0.2321], ["O", 0.935, 0.7799, 0.2372], ["N", 0.9428, 0.7555, 0.7017], ["O", 0.7877, 0.8745, 0.6725], ["O", 0.7653, 0.6949, 0.3711], ["Er", 0.5212, 0.1979, 0.4635], ["O", 0.0273, 0.7235, 0.322], ["O", 0.1556, 0.9773, 0.5516], ["O", 0.861, 0.296, 0.5938], ["O", 0.3, 0.5281, 0.3682], ["O", 0.6888, 0.5968, 0.6399], ["N", 0.0852, 0.1768, 0.4585], ["Si", 0.7756, 0.3377, 0.5513], ["Er", 0.3498, 0.1099, 0.6849], ["N", 0.757, 0.9026, 0.4309], ["O", 0.9608, 0.5693, 0.6371], ["Si", 0.841, 0.8785, 0.3785], ["O", 0.896, 0.8706, 0.783], ["Si", 0.1456, 0.3067, 0.502], ["Er", 0.693, 0.9906, 0.2715], ["O", 0.2719, 0.8489, 0.3735], ["O", 0.1874, 0.1291, 0.6398], ["Er", 0.7027, 0.642, 0.8135], ["O", 0.3559, 0.0044, 0.499], ["O", 0.1472, 0.7393, 0.228], ["N", 0.6467, 0.6194, 0.7303], ["O", 0.2219, 0.5247, 0.6161], ["O", 0.4502, 0.8109, 0.6419], ["O", 0.5003, 0.7597, 0.4726], ["O", 0.3056, 0.6198, 0.2113], ["O", 0.5517, 0.0822, 0.3941], ["Si", 0.1498, 0.49, 0.3435], ["Er", 0.8827, 0.0474, 0.748], ["Si", 0.4739, 0.3778, 0.3181], ["N", 0.2238, 0.272, 0.5555], ["Er", 0.3269, 0.6338, 0.6918], ["O", 0.7551, 0.4733, 0.8141], ["Er", 0.418, 0.6309, 0.2817], ["H", 0.9456, 0.4302, 0.2003], ["H", 0.9738, 0.1485, 0.2008], ["H", 0.5076, 0.0845, 0.2467], ["H", 0.6039, 0.7546, 0.1958], ["H", 0.8596, 0.6605, 0.9115], ["H", 0.3118, 0.726, 0.8946], ["H", 0.9107, 0.8247, 0.8989], ["H", 0.9576, 0.7365, 0.8604]]}, "structure_after_r2scan": {"lattice_angstrom": [[11.0, 0.0, 0.0], [-5.5, 9.526, 0.0], [0.0, 0.0, 25.894]], "sites_fractional": [["Mo", 0.1579, 0.6338, 0.0558], ["S", 0.8237, 0.3007, 0.9951], ["S", 0.8248, 0.3005, 0.1157], ["Mo", 0.3241, 0.9673, 0.0555], ["S", 0.9911, 0.634, 0.9956], ["S", 0.9908, 0.6337, 0.1161], ["Mo", 0.1585, 0.1341, 0.0551], ["S", 0.824, 0.8014, 0.9962], ["S", 0.8243, 0.8014, 0.1164], ["Mo", 0.3243, 0.4674, 0.0556], ["S", 0.9909, 0.1338, 0.9948], ["S", 0.9924, 0.135, 0.1146], ["Mo", 0.4911, 0.8009, 0.056], ["S", 0.1586, 0.4682, 0.9949], ["S", 0.1573, 0.4662, 0.1155], ["Mo", 0.4912, 0.3011, 0.0557], ["S", 0.1571, 0.9665, 0.9951], ["S", 0.1581, 0.9679, 0.1161], ["Mo", 0.6577, 0.6342, 0.0559], ["S", 0.3251, 0.3014, 0.9951], ["S", 0.3241, 0.3005, 0.1159], ["Mo", 0.8241, 0.9678, 0.0557], ["S", 0.4913, 0.6345, 0.9955], ["S", 0.491, 0.6339, 0.1161], ["Mo", 0.6574, 0.1342, 0.0556], ["S", 0.3245, 0.8002, 0.9954], ["S", 0.3245, 0.8015, 0.116], ["Mo", 0.8243, 0.4673, 0.0557], ["S", 0.491, 0.1344, 0.9953], ["S", 0.4906, 0.1341, 0.116], ["Mo", 0.9911, 0.8009, 0.0561], ["S", 0.658, 0.4681, 0.9954], ["S", 0.658, 0.4674, 0.1162], ["Mo", 0.9914, 0.3013, 0.0549], ["S", 0.6572, 0.9674, 0.9955], ["S", 0.658, 0.9683, 0.1164], ["Er", 0.7531, 0.7278, 0.2838], ["Si", 0.0235, 0.858, 0.7539], ["O", 0.6576, 0.6316, 0.4606], ["Si", 0.1118, 0.7368, 0.3791], ["O", 0.5557, 0.301, 0.3149], ["Si", 0.1654, 0.6105, 0.2377], ["N", 0.375, 0.0123, 0.611], ["O", 0.5372, 0.528, 0.2833], ["Si", 0.3731, 0.6387, 0.8187], ["Er", 0.0706, 0.5562, 0.5699], ["O", 0.9764, 0.075, 0.5721], ["Er", 0.7463, 0.345, 0.6594], ["O", 0.3271, 0.1546, 0.4173], ["O", 0.2279, 0.487, 0.8217], ["N", 0.0643, 0.3351, 0.3222], ["Er", 0.7144, 0.2741, 0.3569], ["Si", 0.7754, 0.7335, 0.684], ["Si", 0.0943, 0.3857, 0.7834], ["O", 0.2422, 0.7731, 0.5511], ["O", 0.511, 0.635, 0.8347], ["Si", 0.2862, 0.9401, 0.5555], ["Er", 0.8632, 0.1503, 0.4646], ["Si", 0.5524, 0.5, 0.6831], ["Si", 0.6139, 0.0951, 0.7342], ["O", 0.6535, 0.3513, 0.5847], ["O", 0.5111, 0.4686, 0.3795], ["O", 0.4985, 0.3668, 0.5075], ["Si", 0.0004, 0.6453, 0.6888], ["O", 0.5133, 0.0469, 0.286], ["O", 0.3416, 0.7555, 0.8518], ["Er", 0.0665, 0.1058, 0.3031], ["O", 0.0433, 0.3772, 0.5085], ["O", 0.7951, 0.2358, 0.2864], ["O", 0.9448, 0.1808, 0.6771], ["O", 0.7171, 0.2278, 0.5018], ["O", 0.1504, 0.4386, 0.7245], ["O", 0.8718, 0.2884, 0.4105], ["Si", 0.6704, 0.5567, 0.4064], ["O", 0.3956, 0.475, 0.6745], ["O", 0.2054, 0.6181, 0.2999], ["Er", 0.691, 0.5602, 0.5506], ["O", 0.0915, 0.5741, 0.3858], ["O", 0.8895, 0.5019, 0.7217], ["O", 0.3791, 0.7146, 0.764], ["O", 0.7129, 0.2668, 0.7486], ["O", 0.5401, 0.3448, 0.6833], ["O", 0.6006, 0.9775, 0.574], ["N", 0.724, 0.4408, 0.4118], ["O", 0.6803, 0.0161, 0.764], ["Er", 0.142, 0.9973, 0.4549], ["Si", 0.9601, 0.3001, 0.269], ["Er", 0.2761, 0.3287, 0.4015], ["Er", 0.2741, 0.8411, 0.7751], ["O", 0.0622, 0.7713, 0.7955], ["Si", 0.8289, 0.4176, 0.777], ["O", 0.9623, 0.4111, 0.8004], ["O", 0.0195, 0.9664, 0.3846], ["O", 0.534, 0.8294, 0.3297], ["O", 0.3069, 0.4415, 0.4819], ["Er", 0.4696, 0.7459, 0.5589], ["O", 0.4748, 0.5458, 0.5639], ["O", 0.04, 0.2219, 0.7883], ["N", 0.0126, 0.4521, 0.2319], ["Er", 0.363, 0.0844, 0.3358], ["N", 0.8292, 0.9382, 0.3201], ["O", 0.1793, 0.9875, 0.7381], ["Si", 0.135, 0.1081, 0.5803], ["Er", 0.9205, 0.4876, 0.4483], ["Si", 0.0743, 0.8124, 0.2687], ["N", 0.8813, 0.7468, 0.878], ["N", 0.9471, 0.1517, 0.2407], ["N", 0.6254, 0.1004, 0.6676], ["Er", 0.8071, 0.0541, 0.6184], ["Er", 0.157, 0.325, 0.6552], ["Si", 0.6635, 0.7849, 0.4744], ["O", 0.4476, 0.0401, 0.746], ["N", 0.8672, 0.5102, 0.5272], ["O", 0.1733, 0.9778, 0.2832], ["N", 0.3015, 0.2623, 0.3221], ["Si", 0.5088, 0.9809, 0.6244], ["Er", 0.4735, 0.8694, 0.4007], ["O", 0.1656, 0.7126, 0.7043], ["O", 0.6945, 0.7905, 0.536], ["Si", 0.3868, 0.4065, 0.5305], ["O", 0.0429, 0.7474, 0.4326], ["O", 0.6229, 0.7923, 0.2362], ["O", 0.9308, 0.7818, 0.2416], ["N", 0.9432, 0.7618, 0.6978], ["O", 0.7885, 0.8839, 0.6707], ["O", 0.7659, 0.7048, 0.371], ["Er", 0.5178, 0.2023, 0.4658], ["O", 0.031, 0.7276, 0.3249], ["O", 0.1529, 0.9816, 0.5514], ["O", 0.8537, 0.2958, 0.5931], ["O", 0.3051, 0.5331, 0.3678], ["O", 0.6882, 0.6046, 0.6367], ["N", 0.0862, 0.1831, 0.4573], ["Si", 0.7734, 0.3412, 0.5498], ["Er", 0.3535, 0.1176, 0.6827], ["N", 0.7677, 0.9161, 0.4328], ["O", 0.9569, 0.5718, 0.633], ["Si", 0.847, 0.889, 0.3801], ["O", 0.8968, 0.8769, 0.7788], ["Si", 0.1453, 0.3106, 0.5018], ["Er", 0.6948, 0.0006, 0.2768], ["O", 0.2756, 0.8606, 0.3756], ["O", 0.1922, 0.138, 0.6397], ["Er", 0.7053, 0.6506, 0.8088], ["O", 0.3541, 0.0103, 0.4991], ["O", 0.1477, 0.7481, 0.2309], ["N", 0.6484, 0.6264, 0.7272], ["O", 0.2064, 0.5172, 0.6162], ["O", 0.4482, 0.813, 0.6396], ["O", 0.5069, 0.7739, 0.4719], ["O", 0.3088, 0.6296, 0.2144], ["O", 0.5503, 0.093, 0.3976], ["Si", 0.1531, 0.4975, 0.3457], ["Er", 0.8811, 0.0526, 0.7458], ["Si", 0.4721, 0.3868, 0.3195], ["N", 0.2276, 0.2769, 0.5541], ["Er", 0.3197, 0.6338, 0.6868], ["O", 0.7554, 0.4831, 0.8108], ["Er", 0.4196, 0.6435, 0.2864], ["H", 0.9398, 0.4454, 0.2064], ["H", 0.974, 0.1572, 0.2031], ["H", 0.545, 0.1296, 0.2644], ["H", 0.6009, 0.7645, 0.2005], ["H", 0.8696, 0.684, 0.9085], ["H", 0.3198, 0.7446, 0.888], ["H", 0.9123, 0.8439, 0.8921], ["H", 0.9624, 0.7541, 0.8557]]}, "definitions": "The barrier for holes is the channel's valence edge less the insulator's, and that for electrons is the insulator's conduction edge less the channel's. By our own rule, the glass's valence edge passes over one filled level for every 20 anions, which in oxides usually puts it 0.2 to 0.7 eV under the highest, and with nitrogen can put it further. Its conduction edge passes over up to as many empty levels that are spread over fewer than ten atoms.", "run_times": ["r²SCAN and HSE06 on the channel in our DFT code, 2 runs (3 to 12 atoms): 8 to 30 s each on 16 vCPUs (AMD EPYC, Intel Xeon).", "melt, quench and vibrations of the glass with PET-MAD, 6 runs (109 atoms): 1,514 to 2,383 s each on 4 vCPUs (AMD EPYC).", "r²SCAN relaxation of the glass in our DFT code, 6 runs (109 atoms): 130 to 353 s each on 16 vCPUs (AMD EPYC).", "levels of the glass in our DFT code, once with HSE06 and twice with dielectric-dependent PBE0, 6 runs (109 atoms): 195 to 494 s each on 16 vCPUs (AMD EPYC).", "melt and quench of the film with PET-MAD, 16 runs (131 atoms): 1,074 to 2,327 s each on 4 vCPUs (AMD EPYC, Intel Xeon).", "relaxation of the sheet on the film with PET-MAD and D3, 16 runs (167 atoms): 267 to 628 s each on 4 vCPUs (AMD EPYC, Intel Xeon).", "r²SCAN+rVV10 relaxation of the stack in our DFT code, 16 runs (167 atoms): 68 to 155 s each on 16 vCPUs (AMD EPYC, Intel Xeon)."]}